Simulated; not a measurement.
{"formula": "Rb3CaV2F9", "space_group": "P-3m1", "property": "Bader charges", "method": {"name": "r²SCAN+U (U = 1 eV on V), with Bader's analysis of the density", "program": "our DFT code", "known_error": "In our tests on over 100 crystals, our DFT code's and VASP's mean charges of an element differed by 0.01 e in the median, and by about 0.3 e at most, in perchlorates, where our DFT code's match a calculation with all the electrons."}, "notes": ["A Bader charge is not an oxidation state: in a salt it's usually smaller, and in an alloy it also counts how the atoms share the space.", "Our own script averages the atoms' charges, and gives any maximum of the density on a bond between two like atoms of a non-metal or metalloid to those atoms.", "The remaining notes are on the crystal's structure and ground state.", "In our tests on five chlorides and bromides, the gap in r²SCAN with a U was up to 1.5 eV too narrow. We have tested no fluoride, whose gap may be several eV too narrow.", "r²SCAN+U can choose the wrong magnetic order, or give one to a crystal that really has none."], "values": {"mean_charges_e": {"Rb": 0.9, "Ca": 1.66, "V": 1.62, "F": -0.84}, "mean_basin_volumes_Å3": {"Rb": 23.6, "Ca": 11.1, "V": 10.2, "F": 14.6}}, "structure": {"cell": {"a": 6.034, "c": 7.403}, "sites": [["Rb", "1a", 0, 0, 0], ["Rb", "2d", "1/3", "2/3", 0.3269], ["Ca", "1b", 0, 0, 0.5], ["V", "2d", "1/3", "2/3", 0.8396], ["F", "3e", 0.5, 0, 0], ["F", "6i", 0.1724, 0.8276, 0.6755]], "relaxed_in": "r²SCAN+U (U = 1 eV on V)", "starting_structure": "a calculated one from the Alexandria database"}, "ground_state": {"method": "r²SCAN+U", "program": "our DFT code", "energy_above_hull_meV_per_atom": 1, "magnetic_order": "antiferromagnetic"}, "run_times": {"this_property": ["Our DFT code, r²SCAN+U single point with Bader charges (15 atoms, 144 k-points, spin-polarised): 50 s on 4 vCPUs (Intel Xeon)."]}}